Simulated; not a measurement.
{"formula": "Cu2InVSe4", "space_group": "Ama2", "property": "elastic stiffness", "method": {"name": "r²SCAN, from the stresses under small strains with the atoms relaxed, at 0 K", "program": "dft", "known_error": "In our tests of r²SCAN on semiconductors and insulators without moments, the bulk modulus was typically 6% from the measured one (167 crystals), and the shear modulus 4%, mostly too high (57)."}, "notes": ["The remaining notes are on the crystal's structure and ground state.", "r²SCAN puts Cu's and Ag's filled d levels too high, so such a compound's gap is typically 0.6 to 1.1 eV too narrow, and can close."], "caution": "Some of these results are doubtful; see the notes after them.", "structure": {"cell": {"a": 7.598, "b": 18.852, "c": 5.548}, "sites": [["Cu", "4a", 0, 0, 0], ["Cu", "4b", 0.25, 0.1098, 0.4883], ["In", "4b", 0.25, 0.3154, 0.3517], ["V", "4b", 0.25, 0.1065, 0.9869], ["Se", "4b", 0.25, 0.0054, 0.7385], ["Se", "4b", 0.25, 0.2077, 0.7621], ["Se", "8c", 0.0012, 0.392, 0.7252]], "relaxed_in": "r²SCAN", "starting_structure": "a calculated one from the Open Quantum Materials Database"}, "values": {"bulk_modulus_GPa": null, "shear_modulus_GPa": null, "young_modulus_GPa": null, "poisson_ratio": null, "elastically_stable": null, "elastic_constants_GPa": null, "density_g_per_cm3": 5.09}, "ground_state": {"method": "r²SCAN", "program": "dft", "energy_above_hull_meV_per_atom": 115, "magnetic_order": "none"}, "notes_on_the_results": {"notes": ["A strain of about 1% moves atoms by up to 0.66 Å, and that cell ends about 9 meV per atom below the relaxed crystal. So the crystal is unstable, or only a small barrier keeps it from a lower structure, and there are no reliable elastic constants. Atoms of the site In move furthest, one of them roughly along [201], under the strain ε₂ = +1%, ε₅ = −1.5% (x along a and y in the plane of a and b).", "A linear fit to the stresses all the same gives, in GPa, C₁₁ = 39.0, C₁₂ = 10.8, C₁₃ = 6.7, C₂₂ = 28.1, C₂₃ = 10.1, C₃₃ = 61.4, C₄₄ = 8.8, C₅₅ = −2.0, C₆₆ = −15.6 (atoms relaxed under strains of about 1%, x along a and y in the plane of a and b). By those the crystal would be mechanically unstable, but such a fit can't show that it is. These numbers may be far off, and don't count as results.", "That fit includes the lower structure's stress, so its numbers aren't this crystal's."]}, "run_times": {"this_property": ["r²SCAN relaxation in a fixed cell for the elastic constants, 6 runs (16 atoms, 48 k-points): from 21 s (5 steps) to 2.5 min (8 steps) on 16 vCPUs, summing to 9.2 min."]}}